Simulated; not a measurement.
{"formula": "Ca2Pd", "space_group": "Pnma", "property": "plasma frequency and Fermi velocity", "method": {"name": "r²SCAN", "program": "The DFT code and BoltzTraP2 26.3.1", "known_error": "In our tests on 28 metals, its plasma frequencies missed the measured ones by 13% in the median and were mostly too high, most of all in the magnets Fe and FeSn, at 1.7 and 2.6 times the measured."}, "notes": ["BoltzTraP2 interpolated the bands from 1962 irreducible k-points. The sums over the Fermi surface are at 300 K, without spin–orbit coupling. The plasma frequency is Drude's, unscreened. All electrons are taken to have one mean free path λ, which isn't calculated. Correlations that make electrons heavier are left out."], "caution": "The crystal's structure or ground state is in some doubt; see the notes after the results.", "structure": {"cell": {"a": 7.784, "b": 4.526, "c": 9.234}, "sites": [["Ca", "4c", 0.0212, 0.25, 0.1677], ["Ca", "4c", 0.1484, 0.25, 0.5683], ["Pd", "4c", 0.2587, 0.25, 0.8791]], "relaxed_in": "r²SCAN", "starting_structure": "a calculated one from the Alexandria database"}, "values": {"plasma_frequency_eV": 3.09, "rms_fermi_velocity_1e5_m_per_s": 4.7, "resistivity_times_mean_free_path_1e-16_ohm_m2": 25.1, "lowest_plasma_frequency_eV": 3.02, "highest_plasma_frequency_eV": 3.15, "resistivity_times_mean_free_path_along_best_axis_1e-16_ohm_m2": 24.0, "resistivity_times_mean_free_path_along_worst_axis_1e-16_ohm_m2": 26.7}, "ground_state": {"method": "r²SCAN", "program": "dft", "energy_above_hull_meV_per_atom": 28, "magnetic_order": "none"}, "notes_on_the_results": {"notes": ["The plasma frequency is 3.15 eV along b, 3.09 along c and 3.02 along a, with a root mean square of 3.09. On their own k-mesh, these sums have 0.45 states per eV and atom at the Fermi level.", "The resistivity times λ is 24.0 × 10⁻¹⁶ Ω m² along c, 24.8 along b and 26.7 along a, with a harmonic mean of 25.1.", "The remaining notes are on the crystal's structure and ground state.", "Learned potentials relaxed some other structures of this formula and put them higher, and DFT didn't calculate them, so one may still be lower."]}, "run_times": {"this_property": ["r²SCAN single point with band energies, 10 runs (12 atoms, 144 k-points): from 13 s (bands at 54 k-points) to 59 s (bands at 981 k-points) on 16 vCPUs, summing to 4.9 min.", "BoltzTraP2, band interpolation and Boltzmann transport, 5 runs (12 atoms, 6 bands): from 3 s (54 irreducible k-points) to 16 s (1,962 irreducible k-points) on 4 vCPUs (AMD EPYC), summing to 30 s.", "Together these used 80 vCPU-minutes."]}}